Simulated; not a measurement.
{"fragment": "H2O", "formula": "H2O", "face": "HfSi(210)", "about": "Part of a network of reactions for the thermal atomic layer deposition of HfSi on itself. The slab was cut from the crystal at rev-vdW-DF2's lattice (a = 6.878, b = 3.778, c = 5.234 Å), and is 6.0 Å thick, with its lowest 42% of atoms held and Si outermost. In rev-vdW-DF2 it had the lowest surface energy of 39 endings of 9 low-index faces that aren't polar, each in its smallest cell, at chemical potentials midway between those of the film's equilibria with its two neighbouring solids. In rev-vdW-DF2's tests of this slab with Cl, CO and an adatom, a finer k-mesh than the energies' moved an energy of adsorption by up to 0.004 eV (0.2%), a wider cell (where the site was the same) by 0.009 eV (0.5%), and more held layers by 0.07 eV (4.1%), where the percentages are of those energies' mean size.", "method": "Plane-wave PAW DFT. rev-vdW-DF2 made the structures and vibrations, from starts that learned potentials proposed, and r²SCAN+rVV10, optB88-vdW and RPBE are single points on those structures. optB88-vdW is close kin to rev-vdW-DF2, so their agreement shows little, and RPBE has no dispersion, so it binds large fragments too weakly. A star marks what is adsorbed. Each fragment is alone in its cell on a clean face, where a film that grows is crowded and rough. Energies are electronic, with no zero-point energy unless they say so. The slab is Hf24Si24, with its lowest 20 atoms held, in a cell of 1.07 nm² by 22.5 Å, with a dipole correction. Its k-mesh is 2×2 shifted for structures and 3×3 for energies, which are extrapolated from a Gaussian smearing of 0.2 eV. Each energy had a search for lower electronic states. rev-vdW-DF2's also tested for a magnet, and the other methods have spin only where it found one. Free molecules and solids were relaxed in rev-vdW-DF2 too, in cells and meshes of their own, and each method has one cutoff for them and the slab. Atoms count as bonded within 1.22 times the sum of their covalent radii plus 0.1 Å, and hollows of different stacking aren't told apart. Wavenumbers are with the slab held still, so by the reduced mass the stretch of a bond to one of its atoms is too low, by up to about half where that atom is much the lighter.", "search": "The learned potential PET-MAD relaxed 32 starts, which were made by docking it at random sites. It then tried 16 changes to the lowest. Another learned potential relaxed 96 more starts. DFT relaxed 2 of the proposed structures.", "known_errors": ["Against 9 binding energies of H, O and small molecules on Ru, Rh and Ir, derived from measurements, the mean absolute error was 0.33 eV (29% of the mean size) in rev-vdW-DF2, 0.49 (43%) in r²SCAN+rVV10, 0.33 (29%) in optB88-vdW and 0.29 (25%) in RPBE. In rev-vdW-DF2, all of them were too strong. RPBE's error is mostly that of NH₃ and two alkanes, which it binds too weakly or not at all. In rev-vdW-DF2, 7 differences between them of over 0.2 eV (0.61 on average) were 25% off, and 100% had the right sign. So rev-vdW-DF2 missed our pass mark (0.2 eV and 25%, with differences under 50% off and 85% right in sign). Trends between faces are barely tested. No measured case had a halogen, a precursor or a large ligand, or was on Mo or a compound.", "A random 75 early fragments were searched again, about three times as hard and from another seed. In rev-vdW-DF2 that found a state over 0.1 eV lower (3% of a mean formation energy) in 6 of them, by at most 0.8 eV. The larger ones among them had had about 50 to 65 starts on PET-MAD, where later ones have 112."], "adsorption_energy_eV": {"reaction": "H2O(g) → H2O*", "rev-vdW-DF2": -0.97, "r²SCAN+rVV10": -1.1, "optB88-vdW": -0.98, "RPBE": -0.6, "range": "0.50 eV, 55% of their mean size (0.13 eV without RPBE)", "signs": "agree"}, "desorption": {"about": "Whole, by detailed balance with an ideal gas, assuming that every collision sticks with no barrier, on 15 sites a nm². It may react sooner. The adsorbate's atoms vibrate harmonically on a rigid slab, with imaginary modes and those under 50 cm⁻¹ raised to that, which understates the entropy of what is loosely bound.", "°C": [200, 300, 400], "rev-vdW-DF2_zero_point_change_on_adsorbing_eV": 0.08, "free_energy_of_adsorption_at_10_Pa_eV": {"rev-vdW-DF2": [0.13, 0.35, 0.56], "r²SCAN+rVV10": [0.0, 0.21, 0.42], "optB88-vdW": [0.12, 0.33, 0.55], "RPBE": [0.5, 0.72, 0.93]}, "log10_rate_constant_per_s": {"rev-vdW-DF2": [5.7, 7.3, 8.4], "r²SCAN+rVV10": [4.3, 6.1, 7.4], "optB88-vdW": [5.6, 7.2, 8.3], "RPBE": [9.7, 10.6, 11.2], "range": [5.4, 4.5, 3.8], "range_without_RPBE": [1.4, 1.2, 1.0]}}, "in_rev-vdW-DF2": {"bonded": "O to 1 Hf", "bonds_to_the_slab_Å": {"O1–Hf(s)": [2.31]}, "own_bonds_Å": {"O1–H2": 0.98, "O1–H3": 0.98}, "bader_charge_e": -0.01, "bader_charges_e": {"O1": -1.17, "H2": 0.58, "H3": 0.58}, "work_function_eV": {"clean": 4.4, "with_it": 3.81}, "d_band_centre_of_the_bonded_atoms_when_clean_eV": 1.36, "largest_move_of_a_slab_atom_Å": 0.11, "wavenumbers_cm-1": "75 111 219 283 391 526 1516 3547 3651", "structure_Å": "O1 0.00 0.00 1.97; H2 -0.90 0.19 2.30; H3 0.62 0.66 2.34; Hf(s) 0.05 0.00 -0.33"}, "run_times": ["a search for a fragment's poses with the learned potential PET-MAD (51 atoms): 102 s on 16 vCPUs (AMD EPYC).", "relaxations with a learned potential, and not DFT (51 atoms): 17 s on one shared H100.", "rev-vdW-DF2 relaxation of a slab, 3 runs (48 to 51 atoms): 69 to 104 s each on 16 vCPUs (AMD EPYC, Intel Xeon).", "rev-vdW-DF2 single point on a slab, with a search for lower electronic states, 3 runs (48 to 51 atoms): 25 to 248 s each on 16 vCPUs (AMD EPYC, Intel Xeon).", "r²SCAN+rVV10 single point on a slab, with a search for lower electronic states, 2 runs (48 to 51 atoms): 90 to 126 s each on 16 vCPUs (AMD EPYC, Intel Xeon).", "optB88-vdW single point on a slab, with a search for lower electronic states, 2 runs (48 to 51 atoms): 38 to 50 s each on 16 vCPUs (AMD EPYC).", "RPBE single point on a slab, with a search for lower electronic states, 2 runs (48 to 51 atoms): 24 to 76 s each on 16 vCPUs (AMD EPYC, Intel Xeon).", "rev-vdW-DF2 force constants of an adsorbate by finite differences in the DFT code (51 atoms): 264 s on 16 vCPUs (Intel Xeon)."]}